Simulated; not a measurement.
{"formula": "Sr2V2O7", "space_group": "P-1", "property": "relaxed structure and formation energy", "method": {"name": "r²SCAN", "program": "dft", "known_error": "On oxides and halides in our tests, it missed measured formation enthalpies by 0.07 eV per atom and volumes by 1% on average. Its competing phases and elements may have used one too. Put on one zero, their energies agreed within 0.13 meV per atom in nine of ten, but about one magnetic run in fifty ended in another state."}, "notes": ["A learned potential took the relaxation's first steps, and DFT finished it. No distortion of lower symmetry was looked for, except any that an order of spins or orbitals brings, so the crystal may be unstable against one.", "The hull is built from a list of measured and predicted phases of these elements, in the same method. Most of those were relaxed by a learned potential and then loosely by DFT, which in a few left the potential's cell as it was.", "In our tests the cohesive energies of 22 transition metals missed by 0.4 eV per atom on average, and a compound carries its elements' errors in proportion.", "A label such as Sr1 counts that element's sites, in the structure's order.", "The formation energy is relative to fcc Sr (ferromagnetic in r²SCAN, unlike the real metal; the moments lower that metal by about 8 meV per Sr atom), bcc V and O₂ molecules.", "The relaxed crystal is itself among the listed phases, one from the Materials Project.", "In our tests on thirteen oxides of pentavalent V, the gap in r²SCAN was from 13% narrower than the measured one to 30% wider, and more often wider."], "values": {"formation_energy_eV_per_atom": -3.033, "energy_above_hull_meV_per_atom": 0, "cohesive_energy_eV_per_atom": 6.02, "band_gap_eV": 3.82, "gap_is_direct": false, "least_direct_gap_eV": 3.86, "density_g_per_cm3": 4.04, "volume_Å3_per_atom": 14.54, "magnetic_order": "none", "dimensions_of_bonding": 3, "is_polar": false, "nearest_neighbours_Å": {"V–O": 1.66, "Sr–O": 2.48}, "neighbours": {"Sr1": "9 O at 2.53 to 2.92 Å", "Sr2": "10 O (8 at 2.53 to 2.87 and 2 at 3.23 to 3.34 Å) [1 more O at 3.79 Å]", "Sr3": "9 O at 2.54 to 3.23 Å [2 more O at 3.71 to 3.81 Å]", "Sr4": "8 O at 2.48 to 2.92 Å", "V1, V2, V3 and V4": "4 O at 1.66 to 1.82 Å [VO₄ tetrahedron, angles 105 to 113°]", "O1, O5, O6, O7, O8 and O13": "1 V at 1.67 to 1.71 Å and 3 Sr at 2.53 to 2.92 Å", "O2": "1 V at 1.67 Å and 3 Sr (1 at 2.52, 1 at 2.65 and 1 at 3.34 Å)", "O3": "1 V at 1.66 Å and 3 Sr (1 at 2.65 and 2 at 3.23 Å)", "O4 and O9": "2 V at 1.81 to 1.82 Å (122 to 123° apart) and 1 Sr at 2.65 to 2.69 Å", "O10": "1 V at 1.70 Å and 3 Sr (1 at 2.55, 1 at 2.56 and 1 at 2.57 Å)", "O11 and O12": "1 V at 1.67 Å and 2 Sr at 2.48 to 2.64 Å", "O14": "1 V at 1.67 Å and 3 Sr (1 at 2.56, 1 at 2.87 and 1 at 2.97 Å)"}, "shortest_distances_of_other_pairs_Å": {"V–V": 3.17, "Sr–V": 3.27, "Sr–Sr": 3.91}, "lowest_mixture_of_other_formulas": [{"formula": "Sr3V2O8", "space_group": "R-3m", "share_of_atoms": 0.591, "formation_energy_eV_per_atom": -3.125, "structure_is_from": "the Materials Project"}, {"formula": "SrV2O6", "space_group": "Pnma", "share_of_atoms": 0.409, "formation_energy_eV_per_atom": -2.821, "structure_is_from": "the Materials Project"}], "energy_above_that_mixture_meV_per_atom": -33}, "measured": ["Measured: band gap 2.97 eV (powder, UV-visible absorption edge).", "Measured on Sr2V2O7 (P41): volume 14.50 Å³/atom (diffraction)."], "structure": {"cell": {"a": 7.052, "b": 7.1, "c": 12.979, "alpha": 99.2, "beta": 93.59, "gamma": 90.88}, "sites": [["Sr", "2i", 0.0751, 0.3421, 0.3444], ["Sr", "2i", 0.2472, 0.7336, 0.1535], ["Sr", "2i", 0.3291, 0.2859, 0.6389], ["Sr", "2i", 0.3656, 0.8738, 0.8621], ["V", "2i", 0.158, 0.8189, 0.4173], ["V", "2i", 0.165, 0.196, 0.0891], ["V", "2i", 0.2203, 0.3987, 0.8909], ["V", "2i", 0.4453, 0.8023, 0.6133], ["O", "2i", 0.0089, 0.3266, 0.5455], ["O", "2i", 0.0074, 0.8717, 0.8406], ["O", "2i", 0.0495, 0.971, 0.3506], ["O", "2i", 0.0731, 0.2827, 0.9723], ["O", "2i", 0.0742, 0.4341, 0.7887], ["O", "2i", 0.3003, 0.6748, 0.3406], ["O", "2i", 0.3013, 0.3629, 0.1652], ["O", "2i", 0.3026, 0.6586, 0.6706], ["O", "2i", 0.3043, 0.9363, 0.5305], ["O", "2i", 0.309, 0.0093, 0.0533], ["O", "2i", 0.3133, 0.6032, 0.9576], ["O", "2i", 0.3843, 0.3182, 0.4507], ["O", "2i", 0.3912, 0.2526, 0.8405], ["O", "2i", 0.4586, 0.0338, 0.29]], "relaxed_in": "r²SCAN", "before_relaxation": {"source": "a calculated one from the Materials Project", "space_group": "P-1", "cell": {"a": 7.057, "b": 7.103, "c": 13.007, "alpha": 99.31, "beta": 93.64, "gamma": 90.91}, "sites": [["Sr", "2i", 0.0751, 0.3419, 0.3444], ["Sr", "2i", 0.2481, 0.7342, 0.1538], ["Sr", "2i", 0.3278, 0.2855, 0.6392], ["Sr", "2i", 0.3664, 0.8722, 0.8618], ["V", "2i", 0.1587, 0.8194, 0.4177], ["V", "2i", 0.1642, 0.1959, 0.0889], ["V", "2i", 0.2196, 0.3976, 0.8909], ["V", "2i", 0.4466, 0.8014, 0.6132], ["O", "2i", 0.0084, 0.3275, 0.545], ["O", "2i", 0.0082, 0.8722, 0.84], ["O", "2i", 0.0477, 0.9723, 0.3511], ["O", "2i", 0.0709, 0.2827, 0.9722], ["O", "2i", 0.0733, 0.434, 0.7881], ["O", "2i", 0.3017, 0.675, 0.3405], ["O", "2i", 0.3027, 0.3639, 0.1651], ["O", "2i", 0.3026, 0.6576, 0.6707], ["O", "2i", 0.3056, 0.9372, 0.531], ["O", "2i", 0.3088, 0.0086, 0.0526], ["O", "2i", 0.3144, 0.6028, 0.958], ["O", "2i", 0.3831, 0.3203, 0.4516], ["O", "2i", 0.3903, 0.2496, 0.8402], ["O", "2i", 0.4548, 0.0348, 0.2892]]}}, "notes_on_the_results": {"notes": ["Through its 8 to 10 O, each Sr shares faces with 1 to 3 Sr, edges with 3 to 4 Sr and 2 to 3 V, and corners with 2 to 4 Sr and 4 to 5 V. Through their 4 O, V1 and V2 each share edges with 3 Sr, and corners with 4 Sr and 1 V (V–O–V 122 to 123°). Through their 4 O, V3 and V4 each share edges with 2 Sr, and corners with 5 Sr and 1 V (V–O–V 122 to 123°).", "Another structure of this formula, in space group P4_1, is level with the crystal, and has nearly the same volume.", "No moments survive from a start with parallel spins.", "The band gap is indirect, from the zone-boundary point k = (0, 0.5, −0.5) to the zone-boundary point k = (0.5, 0, −0.5). The least direct gap lies at a point near k = (−0.11, 0.24, 0.11). Here k is in the reciprocal axes of the conventional cell."]}, "run_times": {"relaxation_and_ground_state": ["The learned potential PET-OMat, first guess at the structure, which DFT may not use (44 atoms): 13 s on 4 vCPUs (AMD EPYC).", "r²SCAN single point, 2 runs (44 atoms): 20 s (16 k-points, spin-polarised) and 35 s (72 k-points) on 16 vCPUs (AMD EPYC).", "r²SCAN relaxation (44 atoms, 16 k-points, 8 steps): 26 s on 16 vCPUs (AMD EPYC).", "r²SCAN single point with band energies, 3 runs (44 atoms, 18 k-points): from 17 s (bands at 15 k-points) to 44 s (bands at 96 k-points) on 16 vCPUs (AMD EPYC), summing to 93 s.", "Together these used 47 vCPU-minutes."]}}